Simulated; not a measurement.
{"formula": "C22H32CoN2O10", "space_group": "P1", "property": "magnetic ordering temperature, exchange couplings and magnons", "method": {"name": "r²SCAN+rVV10 fit to collinear orders' energies, with a classical Monte Carlo", "program": "The DFT code and UppASD 6.0.2", "known_error": "On insulators in our tests, it came within a quarter of the measured ordering temperature for 8 of 17, and was mostly too high."}, "notes": ["These values belong to the calculated collinear order, which may well not be the real one, and another order would have others.", "The couplings are from the energies of collinear orders, with the relaxed crystal held. 12 runs were made, in cells of up to 134 atoms. The k-meshes have 12 points.", "The model leaves out anisotropy, which can hold a collinear order against a small gain.", "The Curie–Weiss temperature is much rougher than an ordering temperature, and can have the wrong sign where couplings compete.", "A coupling's neighbours are the number of such pairs that an atom of its first site has, on average.", "With the same couplings, quantum spins S would have mean-field and Curie–Weiss temperatures (S + 1)/S times as large as these classical ones.", "The remaining notes are on the crystal's structure and ground state.", "Without a U, the gap in r²SCAN+rVV10 of a compound with moments on an open d shell can be several times too narrow.", "r²SCAN+rVV10 can choose the wrong magnetic order, or give one to a crystal that really has none."], "caution": "Some of these results are doubtful; see the notes after them.", "values": {"curie_temperature_K": null, "mean_field_temperature_K": null, "curie_weiss_temperature_K": -0.37, "model_keeps_the_order": false, "magnon_bandwidth_meV": null, "mean_spins_with_what_they_induce_μB": {"Co": 3.0}, "chief_couplings": [{"pair": "Co–Co", "distance_Å": 7.04, "neighbours": 2, "J_meV": 0.0}, {"pair": "Co–Co", "distance_Å": 7.33, "neighbours": 2, "J_meV": -0.04}]}, "structure": {"cell": {"a": 7.038, "b": 7.329, "c": 11.218, "alpha": 85.43, "beta": 75.92, "gamma": 85.77}, "sites": [["N", "1a", -0.01, -0.0002, 0.0001], ["N", "1a", 0.1714, 0.2119, 0.2982], ["H", "1a", -0.017, 0.2536, 0.9006], ["H", "1a", 0.0896, 0.7446, 0.5975], ["H", "1a", 0.0592, 0.0644, 0.8069], ["H", "1a", 0.1066, 0.1483, 0.4918], ["H", "1a", 0.0997, 0.4726, 0.3751], ["H", "1a", 0.1336, 0.8504, 0.3899], ["H", "1a", 0.1277, 0.785, 0.8847], ["H", "1a", 0.1385, 0.3586, 0.7044], ["H", "1a", 0.2504, 0.4756, 0.2249], ["H", "1a", 0.2807, 0.3704, 0.9927], ["H", "1a", 0.3652, 0.0249, 0.8922], ["H", "1a", 0.3872, 0.5762, 0.4261], ["H", "1a", 0.4096, 0.0239, 0.3075], ["H", "1a", 0.4211, 0.2381, 0.3698], ["H", "1a", 0.3751, 0.8791, 0.6661], ["H", "1a", 0.4693, 0.2215, 0.2075], ["H", "1a", 0.4205, 0.7433, 0.2222], ["H", "1a", 0.5112, 0.7045, 0.8283], ["H", "1a", 0.5516, 0.523, 0.039], ["H", "1a", 0.6186, 0.6621, 0.2545], ["H", "1a", 0.5946, 0.9812, 0.4676], ["H", "1a", 0.6695, 0.2008, 0.8207], ["H", "1a", 0.6917, 0.5026, 0.4735], ["H", "1a", 0.7155, 0.9229, 0.1081], ["H", "1a", 0.7439, 0.4381, 0.0807], ["H", "1a", 0.7131, 0.1427, 0.0287], ["H", "1a", 0.731, 0.941, 0.9471], ["H", "1a", 0.801, 0.5744, 0.88], ["H", "1a", 0.8598, 0.3537, 0.629], ["H", "1a", 0.9072, 0.8121, 0.2808], ["H", "1a", 0.9024, 0.2155, 0.4289], ["H", "1a", 0.9585, 0.7154, 0.0184], ["Co", "1a", 0.0867, 0.0981, 0.1497], ["C", "1a", -0.0018, 0.939, 0.4044], ["C", "1a", 0.0427, 0.1359, 0.413], ["C", "1a", 0.071, 0.1238, 0.8916], ["C", "1a", 0.0741, 0.8105, 0.9823], ["C", "1a", 0.1256, 0.4106, 0.2866], ["C", "1a", 0.2344, 0.7539, 0.0484], ["C", "1a", 0.2829, 0.1571, 0.888], ["C", "1a", 0.2968, 0.3513, 0.689], ["C", "1a", 0.3805, 0.1716, 0.2962], ["C", "1a", 0.3915, 0.2651, 0.7752], ["C", "1a", 0.4052, 0.4353, 0.5799], ["C", "1a", 0.5327, 0.8525, 0.6515], ["C", "1a", 0.5955, 0.267, 0.7535], ["C", "1a", 0.6089, 0.433, 0.557], ["C", "1a", 0.6078, 0.7584, 0.7441], ["C", "1a", 0.6547, 0.91, 0.5397], ["C", "1a", 0.7018, 0.3507, 0.6452], ["C", "1a", 0.7741, 0.002, 0.0221], ["C", "1a", 0.8102, 0.7199, 0.7239], ["C", "1a", 0.8568, 0.873, 0.5209], ["C", "1a", 0.9337, 0.7805, 0.613], ["C", "1a", 0.9516, 0.4542, 0.2306], ["O", "1a", 0.2748, 0.8628, 0.1201], ["O", "1a", 0.2855, 0.2357, 0.0024], ["O", "1a", 0.3033, 0.5163, 0.5004], ["O", "1a", 0.3159, 0.5975, 0.0304], ["O", "1a", 0.4789, 0.6903, 0.2886], ["O", "1a", 0.6878, 0.4764, 0.0106], ["O", "1a", 0.8693, 0.612, 0.2391], ["O", "1a", 0.8959, 0.62, 0.8045], ["O", "1a", 0.8994, 0.3308, 0.1741], ["O", "1a", 0.9187, 0.9412, 0.2978]], "relaxed_in": "r²SCAN+rVV10", "starting_structure": "a measured one from the Crystallography Open Database"}, "ground_state": {"method": "r²SCAN+rVV10", "program": "dft", "energy_above_hull_meV_per_atom": 148, "magnetic_order": "ferromagnetic", "kind_of_order_is_decided_in_this_method": false}, "notes_on_the_results": {"notes": ["They are fitted to E = −Σ J e·e over pairs of unit vectors, so a positive J favours parallel spins. There are 3 couplings, out to 11.2 Å, which take in those of longer bonds. Of the couplings, 1 is too small to tell from none, and taken as none. The fit misses the energies by 0.00 meV per spin, where those energies span 0.10 meV per spin. One of the orders lies 0.10 meV per spin below the calculated order.", "All of one atom's couplings add up to: Co −0.10 meV.", "Cooled in UppASD, the model ends in a spiral or canted state, 0.10 meV per spin below this order. In that state the Co–Co pairs at 7.04 Å that are parallel in this order have a mean cosine of −1.00, and the Co–Co pairs at 7.33 Å that are parallel in this order have a mean cosine of −1.00.", "In a classical Monte Carlo (UppASD) the cooled state orders at 0.08 K, against 0.37 K in mean field. Since that state isn't the collinear order that was calculated, neither of its temperatures is given as a value. In one direction its order has next to no stiffness, since its layers or chains are hardly coupled or since couplings cancel, and a lone layer or chain of such spins never quite orders. So the Monte Carlo's figure is only an estimate: the temperature at which the order spreads across the finite sample that was simulated, or across one of its layers. Whether and where the real crystal orders would depend on its anisotropy and on quantum fluctuations, which are left out.", "The remaining notes are on the crystal's structure and ground state.", "Its volume ends 6% smaller than in the measured structure from which it began. The calculation leaves out thermal and zero-point expansion.", "The magnetic order is undecided, since the lowest states are too close to rank with confidence. The spins lie 7.0 Å or more apart and hardly couple, so they would be paramagnetic at all but the lowest temperatures."]}, "run_times": {"this_property": ["r²SCAN+rVV10 single point, 12 runs (134 atoms, 12 k-points, spin-polarised): 24 s to 1.8 min each on 16 vCPUs, summing to 12 min.", "UppASD, classical Heisenberg Monte Carlo temperature scan with the model's ground state (1 spin and 2 couplings per cell, supercells of some thousands of spins): 42 s on 16 vCPUs (Intel Xeon).", "Together these used 3.5 vCPU-hours."]}}